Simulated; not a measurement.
{"formula": "CrHPO3·2H2O", "space_group": "P2_12_12_1", "property": "orbital make-up of the electronic states", "method": {"name": "r²SCAN+U (U = 1 eV on Cr), with Löwdin's projections of the states", "program": "our DFT code", "known_error": "In our tests on eleven compounds of Cr to Ni, VASP's U, which acts on other orbitals than our DFT code's, gave the d states 1 to 9 points more of the valence edge, in one made the lowest empty state another band's, and moved the d states' centre up by up to 0.4 eV and the anion's p down by up to 0.6 in the five where those were compared, while another choice of orbitals often changes a share by 10 to 60% of itself."}, "notes": ["Our DFT code projects the states on free atoms' orbitals, made orthogonal by Löwdin's method, and our own script averages over energy, so counts and shares are approximate.", "A shell's centre is the mean energy of the middle 80% of its filled states, over all its element's atoms, and its marks are the means around their 10% and 90% points. Its count includes its share of the bonds, so a formally empty shell has one too.", "Energies are from the valence-band top, and states are counted down to −12 eV. A shell may have gaps between its marks, so its centre is a mean and needn't be a level. Weight in a distant band can pull a mark far out, and the centre too.", "The U lowers the filled states of the shell that it acts on and raises the empty ones, so these figures depend on its size.", "The shares of the highest filled and the lowest empty state are means over any states that are degenerate with them. Those within 0.3 eV can differ, since a flatter band nearby can outweigh that state.", "The rest of the states lies in shells that aren't named, such as most elements' outer s, or in no orbital, as between the atoms. Most metals' empty p shells aren't projected on, so their neighbours' counts and shares take in part of that weight.", "The remaining notes are on the crystal's structure and ground state.", "In our tests on oxides, the gap in r²SCAN with a U missed measured ones by 0.5 eV on average, and was about as often too wide as too narrow.", "r²SCAN+U can choose the wrong magnetic order, or give one to a crystal that really has none."], "caution": "Some of these results are doubtful; see the notes after them.", "structure": {"cell": {"a": 6.755, "b": 7.501, "c": 9.19}, "sites": [["Cr", "4a", 0.2272, 0.034, 0.0934], ["H", "4a", 0.0229, 0.448, 0.1561], ["H", "4a", 0.0709, 0.6455, 0.1784], ["H", "4a", 0.1209, 0.3207, 0.9375], ["H", "4a", 0.1309, 0.6944, 0.8883], ["H", "4a", 0.1926, 0.6228, 0.5341], ["P", "4a", 0.016, 0.3173, 0.6489], ["O", "4a", 0.0048, 0.4699, 0.5382], ["O", "4a", 0.0245, 0.8816, 0.6955], ["O", "4a", 0.0356, 0.0578, 0.3081], ["O", "4a", 0.191, 0.2967, 0.0308], ["O", "4a", 0.217, 0.2237, 0.644]], "relaxed_in": "r²SCAN+U (U = 1 eV on Cr)", "starting_structure": "a calculated one from the Materials Project"}, "values": {"filled_shells": {"Cr 3d": {"electrons_per_atom": 4.4, "centre_eV": -1.38, "lower_mark_eV": -5.6, "upper_mark_eV": 0.0}, "H 1s": {"electrons_per_atom": 0.5, "centre_eV": -8.06, "lower_mark_eV": -10.6, "upper_mark_eV": -3.6}, "P 3p": {"electrons_per_atom": 1.5, "centre_eV": -7.58, "lower_mark_eV": -9.4, "upper_mark_eV": -5.1}, "O 2p": {"electrons_per_atom": 5.0, "centre_eV": -5.59, "lower_mark_eV": -9.3, "upper_mark_eV": -3.3}}, "shares_within_0.3_eV_of_the_valence_band_top_percent": {"Cr 3d": 79, "O 2p": 11, "the rest": 9}, "shares_within_0.3_eV_of_the_conduction_band_bottom_percent": {"Cr 3d": 75, "O 2p": 11, "P 3p": 2, "H 1s": 1, "the rest": 11}, "shares_of_the_highest_filled_state_percent": {"Cr 3d": 79, "O 2p": 12, "the rest": 9}, "shares_of_the_lowest_empty_state_percent": {"Cr 3d": 76, "O 2p": 8, "P 3p": 2, "the rest": 13}}, "ground_state": {"method": "r²SCAN+U", "program": "our DFT code", "energy_above_hull_meV_per_atom": 49, "magnetic_order": "antiferromagnetic"}, "notes_on_the_results": {"notes": ["What a shell has below the lowest energy that is counted, as in the 2s bands of N, O and F, is left out, so its count can be short. That limit may run through a band here, so the marks and centres of H 1s may depend on it.", "The remaining notes are on the crystal's structure and ground state.", "The electrons with a U may settle in several states, and this is the lowest that a search found in this cell."]}, "run_times": {"this_property": ["Our DFT code, r²SCAN+U single point with density of states (48 atoms, 48 k-points, 384-point k-mesh for the density of states, spin-polarised): 5.0 min on 16 vCPUs (AMD EPYC)."]}}